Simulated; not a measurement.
{"property": "hyperfine couplings of a paramagnetic defect, as ESR and ENDOR would see them", "host": "silicon", "formula": "Si", "defect": "Au on a site of Si next to Bi on a site of Si", "symbol": "Au_Si–Bi_Si", "charge": 1, "spin_S": "3/2", "method": "Every coupling is calculated by DFT, and not measured, in the plane-wave PAW program VASP 6.6.1 (a patched build), with the tensors as in Szász, Hornos, Marsman and Gali (Phys. Rev. B 88, 075202). Each is under its method's name: the screened hybrid HSE06; DD-PBE0, an unscreened hybrid with a share of 1/ε∞ = 0.089 of exact exchange (with ε∞ from HSE06 in our DFT code); the meta-GGA r²SCAN; or the GGA PBEsol. With less exact exchange a trapped carrier tends to spread further. The cell has 216 sites, on r²SCAN's lattice from our DFT code, with the Γ point alone, a cutoff of 400 eV and the PAW files Au, Bi_d and Si_GW. The starting structure and the spin came from an earlier search over sites, shapes and spins, in r²SCAN and HSE06 in our DFT code. HSE06 relaxed it at that spin, aiming at forces under 0.05 eV/Å. Each method was then made self-consistent at that one structure and spin, from HSE06's orbitals. To show the one k-point's error, which is probably smaller in the hybrids, PBEsol was also run on a 2×2×2 Monkhorst–Pack mesh. The contact term includes VASP's perturbative term for the core's polarisation at Au, which VASP finds with a GGA's potential in every method. It leaves out the frozen core's polarisation at Bi and Si. No quadrupole coupling is given for Bi and Au, as the field gradient there depends too much on the PAW file or on spin–orbit coupling. No zero-field splitting is given, since this method can't give one for spins on heavier atoms or on separate anions. The calculation is scalar-relativistic, with no spin–orbit coupling, and so has no g shift and no orbital term. It has no vibrations either. Nuclear spins, moments and abundances are from EasySpin's table, after Stone (IAEA INDC(NDS)-0658 and 0650).", "lab_check": "For transition-metal guests' own nuclei, the method missed its check against 28 measured couplings: HSE06's median error in a coupling's size was 39%, with 8 within 30%. DD-PBE0's was 39%, r²SCAN's 51% and PBEsol's 48%. Even the 16 d³ and d⁵ ions of V to Fe, which have little orbital moment, were all too small in size in HSE06, by 30 to 57%. The 5 d⁷ and d⁸ ions of Co, Ni and Cu, whose orbital term is left out, were all too large, by 15 to 216%. For nuclei other than transition-metal guests' own, the method passed its check against 73 measured couplings of 45 centres: HSE06's median error in a coupling's size was 7%, with 65 within 30%. DD-PBE0's was 7%, r²SCAN's 10% and PBEsol's 19%. HSE06's median error in 16 measured quadrupole couplings' sizes was 8%, and 58 of 71 centres had the point group of their source's model. Signs weren't checked, and many of the measured values were read from abstracts or from others' tables. Another 8 measured centres have no finished calculation.", "known_error": "In tests in HSE06 on a few centres, the largest coupling of the atom with the most spin changed by up to 7% in a cell twice as large (5 centres, in SiC, AlN, Si₃N₄ and HfO₂), by up to 3% with a higher cutoff and finer grids (9 centres), and by under 1% when relaxed further (10). In the first two of those tests, weaker couplings changed by up to 11% and 6%. All of those were at the Γ point. For five more centres in smaller cells of InGaZnO₄, In₂O₃ and ZnO, three of them at a mean-value point, the higher cutoff and finer grids changed none by over 4%. In narrower gaps the spin reaches further, and the errors are larger: for Se⁺ in Si, in PBEsol, 512 sites on a mesh changed the nearest Si's coupling by about 20%, and a weaker one by over a factor of two. Each PAW file was tested on a few small radicals or free ions, against all-electron X2C in PySCF in the same functional, with the coupling's operator by our own code. Each isotope below has VASP's error in a for the worst test with s-like spin, and for the worst with pure p or d spin, whose a comes from polarisation alone, where there was such a test. Those errors are percentages of the all-electron HSE06 value, and a positive one lies on the side away from zero. With p or d spin, much of r²SCAN's and PBEsol's difference from HSE06 in a is this error in the core's treatment, so b and the atoms' spins compare the functionals more fairly. The field gradients weren't tested in that way. Quadrupole couplings of B, Zn, Ga, Ge and In may be somewhat off. Searching 61 defects again, with three times the random moves, found a lower state at 7 of their 183 stable charges (4%).", "definitions": "Couplings are for H = S·A·I, with the state's whole spin S, and include the sign of the isotope's magnetic moment. The isotropic part a is the contact term. The axial part b is half of the dipolar principal value of largest size, so an axial tensor has a + 2b along its axis and a − b across it. At g = 2, 28.0 MHz splits a line by 1 mT. Vzz is the electric field gradient's principal value of largest size, and η is |Vxx − Vyy|/|Vzz|. In the methods other than HSE06, b and Vzz are from the principal values whose axes lie nearest to HSE06's. An atom's spin is the net spin, in electrons, of all the space that is nearer to it than to any other atom, so a vacancy's is shared among its neighbours. The parts by angular momentum are those within its PAW sphere, which misses much of a diffuse orbital and can take in some of a neighbour's. Places are in Å from the defect's middle. They and the axes are in the Cartesian frame of the primitive cell below. A small v is a vacancy.", "notes": ["Another state, with S = 1/2, was relaxed too, and in HSE06 lies 0.00 eV above this one, which is too close to tell which is the ground state.", "In PBEsol and PBEsol on the mesh a level is partly filled, or a filled one lies above an empty one, so there the state isn't a gapped ground state at this spin.", "Spin lies in the d shell of Au. Except in high-spin d⁵ and octahedral d³, the missing orbital term can change its couplings by up to a factor of three, or even their sign."], "structure_in_HSE06": {"in_words": "One Au lies 0.44 Å from a 4-fold site of Si, with 3 Si at 2.41 Å and 1 Bi at 2.75 Å. One Bi lies on a 4-fold site of Si, with 3 Si at 2.62 Å and 1 Au at 2.75 Å. Those two atoms are 2.75 Å apart.", "atoms_as_element_x_y_z_spin": ["Au -0.79 -0.79 -0.80 0.47", "Bi 0.79 0.79 0.80 0.22", "Si 0.91 -2.01 -2.00 0.29", "Si -2.01 0.91 -2.00 0.29", "Si -2.00 -2.00 0.91 0.29", "Si -0.69 2.32 2.33 0.06", "Si 2.32 -0.69 2.33 0.06", "Si 2.32 2.32 -0.68 0.06"]}, "spin_on_all_atoms_by_element": {"HSE06": {"Au": 0.47, "Bi": 0.22, "Si": 2.31}, "DD-PBE0": {"Au": 0.42, "Bi": 0.19, "Si": 2.38}, "r²SCAN": {"Au": 0.42, "Bi": 0.19, "Si": 2.38}, "PBEsol": {"Au": 0.37, "Bi": 0.15, "Si": 2.48}, "PBEsol on the mesh": {"Au": 0.41, "Bi": 0.18, "Si": 2.41}}, "isotopes": {"²⁰⁹Bi": {"I": "9/2", "γ/2π_MHz/T": 6.962, "Q_barn": -0.516, "natural_abundance_percent": 100.0, "tests_on_radicals": {"with s-like spin": {"all_electron_a_in_HSE06_MHz": 4787, "VASP's_error_percent": {"HSE06": 11, "r²SCAN": 16, "PBEsol": 15}}, "with pure p spin": {"all_electron_a_in_HSE06_MHz": -1416, "VASP's_error_percent": {"HSE06": 11, "r²SCAN": 11, "PBEsol": 9}}, "VASP's_error_in_b_in_HSE06_percent": 3}}, "¹⁹⁷Au": {"I": "3/2", "γ/2π_MHz/T": 0.741, "Q_barn": 0.547, "natural_abundance_percent": 100.0, "tests_on_radicals": {"with pure d spin": {"all_electron_a_in_HSE06_MHz": -179, "VASP's_error_percent": {"HSE06": -9, "PBEsol": 14}}, "with s-like spin": {"all_electron_a_in_HSE06_MHz": 2786, "VASP's_error_percent": {"HSE06": 5, "r²SCAN": 8, "PBEsol": 12}}, "VASP's_error_in_b_in_HSE06_percent": 25}}, "²⁹Si": {"I": "1/2", "γ/2π_MHz/T": -8.465, "natural_abundance_percent": 4.6832, "tests_on_radicals": {"with s-like spin": {"all_electron_a_in_HSE06_MHz": -416, "VASP's_error_percent": {"HSE06": 1, "r²SCAN": -5, "PBEsol": 2}}, "with pure p spin": {"all_electron_a_in_HSE06_MHz": -145, "VASP's_error_percent": {"HSE06": 3, "r²SCAN": -15, "PBEsol": 8}}, "VASP's_error_in_b_in_HSE06_percent": -1}}}, "about_the_shells": "No symmetry was imposed on the runs. The approximate point group has those of the crystal's operations that keep the nearby atoms within 0.07 Å (0.2 Å in a flexible network, if its bonds match), and the main spins and their couplings within 15%, in HSE06 or on a mesh if one was run. Spins and tensors are averaged over it, since the supercell and its k-point often have less symmetry than the defect. Where they split like nuclei by more than that, the group found is too low. A shell is the nuclei of one element that lie about as far from the defect's middle and whose principal values match within about 5% of the largest, by symmetry or by chance. Its values are their mean, and its place, neighbours and axis are those of one of them. Only the defect's own atoms, those with the most spin and the most strongly coupled are given, and none that lies nearly as close to the defect's image in the next cell. The values are for one frozen structure, whose spin can be gathered on fewer atoms than ESR finds. A real centre that hops or tunnels between like distortions shows their average, and one on another of the host's sites may differ.", "approximate_point_group": "C3v", "shells": [{"nucleus": "²⁰⁹Bi", "count": 1, "role": "the defect's own", "place_Å": "0.79 0.79 0.80", "from_the_nearest_atom_with_the_most_spin_Å": 2.75, "neighbours": "3 Si at 2.62 Å and 1 Au at 2.75 Å", "spin_on_each_atom": {"HSE06": 0.224, "DD-PBE0": 0.193, "r²SCAN": 0.194, "PBEsol": 0.155, "PBEsol on the mesh": 0.184}, "spin_in_its_sphere_in_HSE06": {"s": 0.021, "p": 0.13, "d": 0.005}, "isotropic_a_MHz": {"HSE06": 647, "DD-PBE0": 632, "r²SCAN": 641, "PBEsol": 591, "PBEsol on the mesh": 582}, "axial_b_MHz": {"HSE06": 87.0, "DD-PBE0": 70.9, "r²SCAN": 75.5, "PBEsol": 51.9, "PBEsol on the mesh": 64.6}, "principal_values_in_HSE06_MHz": [821, 561, 561], "axis_of_b_in_HSE06": "0.58 0.58 0.58"}, {"nucleus": "¹⁹⁷Au", "count": 1, "role": "the defect's own and the one with the most spin in HSE06", "place_Å": "-0.79 -0.79 -0.80", "neighbours": "3 Si at 2.41 Å and 1 Bi at 2.75 Å", "spin_on_each_atom": {"HSE06": 0.465, "DD-PBE0": 0.424, "r²SCAN": 0.424, "PBEsol": 0.366, "PBEsol on the mesh": 0.406}, "spin_in_its_sphere_in_HSE06": {"s": 0.013, "p": 0.202, "d": 0.1}, "isotropic_a_MHz": {"HSE06": 15.2, "DD-PBE0": 16.9, "r²SCAN": 9.18, "PBEsol": 19.7, "PBEsol on the mesh": 25.5}, "core's_part_of_a_in_HSE06_MHz": -3.81, "axial_b_MHz": {"HSE06": -4.57, "DD-PBE0": -4.22, "r²SCAN": -4.36, "PBEsol": -3.82, "PBEsol on the mesh": -3.77}, "principal_values_in_HSE06_MHz": [19.8, 19.8, 6.07], "axis_of_b_in_HSE06": "0.58 0.58 0.58"}, {"nucleus": "²⁹Si", "count": 3, "place_Å": "-2.01 0.91 -2.00", "from_the_nearest_atom_with_the_most_spin_Å": 2.41, "neighbours": "3 Si at 2.34 Å and 1 Au at 2.41 Å", "spin_on_each_atom": {"HSE06": 0.293, "DD-PBE0": 0.264, "r²SCAN": 0.271, "PBEsol": 0.228, "PBEsol on the mesh": 0.241}, "spin_in_its_sphere_in_HSE06": {"s": 0.009, "p": 0.11, "d": 0.006}, "isotropic_a_MHz": {"HSE06": -22.2, "DD-PBE0": -18.5, "r²SCAN": -24.9, "PBEsol": -17.5, "PBEsol on the mesh": -20.2}, "axial_b_MHz": {"HSE06": -11.3, "DD-PBE0": -9.95, "r²SCAN": -10.3, "PBEsol": -8.17, "PBEsol on the mesh": -8.7}, "principal_values_in_HSE06_MHz": [-44.9, -11.3, -10.4], "axis_of_b_in_HSE06": "0.58 -0.56 0.58"}, {"nucleus": "²⁹Si", "count": 3, "place_Å": "-4.65 -4.65 0.83", "from_the_nearest_atom_with_the_most_spin_Å": 5.69, "neighbours": "4 Si at 2.35 to 2.36 Å", "spin_on_each_atom": {"HSE06": 0.04, "DD-PBE0": 0.039, "r²SCAN": 0.04, "PBEsol": 0.037, "PBEsol on the mesh": 0.039}, "spin_in_its_sphere_in_HSE06": {"s": 0.003, "p": 0.017, "d": 0.001}, "isotropic_a_MHz": {"HSE06": -6.96, "DD-PBE0": -6.21, "r²SCAN": -7.94, "PBEsol": -5.86, "PBEsol on the mesh": -8.1}, "axial_b_MHz": {"HSE06": -1.86, "DD-PBE0": -1.76, "r²SCAN": -1.79, "PBEsol": -1.59, "PBEsol on the mesh": -1.61}, "principal_values_in_HSE06_MHz": [-10.7, -5.18, -5.02], "axis_of_b_in_HSE06": "0.62 0.62 -0.48"}, {"nucleus": "²⁹Si", "count": 6, "place_Å": "3.56 -4.65 -1.91", "from_the_nearest_atom_with_the_most_spin_Å": 5.92, "neighbours": "4 Si at 2.35 to 2.36 Å", "spin_on_each_atom": {"HSE06": 0.032, "DD-PBE0": 0.032, "r²SCAN": 0.033, "PBEsol": 0.032, "PBEsol on the mesh": 0.033}, "spin_in_its_sphere_in_HSE06": {"s": 0.002, "p": 0.013, "d": 0.001}, "isotropic_a_MHz": {"HSE06": -5.68, "DD-PBE0": -5.3, "r²SCAN": -6.86, "PBEsol": -5.37, "PBEsol on the mesh": -7.05}, "axial_b_MHz": {"HSE06": -1.5, "DD-PBE0": -1.46, "r²SCAN": -1.49, "PBEsol": -1.35, "PBEsol on the mesh": -1.35}, "principal_values_in_HSE06_MHz": [-8.67, -4.25, -4.11], "axis_of_b_in_HSE06": "-0.60 0.63 0.49"}, {"nucleus": "²⁹Si", "count": 3, "place_Å": "2.32 -0.69 2.33", "from_the_nearest_atom_with_the_most_spin_Å": 4.41, "neighbours": "3 Si at 2.34 Å and 1 Bi at 2.62 Å", "spin_on_each_atom": {"HSE06": 0.06, "DD-PBE0": 0.06, "r²SCAN": 0.059, "PBEsol": 0.057, "PBEsol on the mesh": 0.058}, "spin_in_its_sphere_in_HSE06": {"s": 0.001, "p": 0.022, "d": 0.002}, "isotropic_a_MHz": {"HSE06": -1.1, "DD-PBE0": -1.38, "r²SCAN": -3.65, "PBEsol": -2.13, "PBEsol on the mesh": -2.62}, "axial_b_MHz": {"HSE06": -2.43, "DD-PBE0": -2.37, "r²SCAN": -2.37, "PBEsol": -2.15, "PBEsol on the mesh": -2.09}, "principal_values_in_HSE06_MHz": [-5.95, 1.38, 1.28], "axis_of_b_in_HSE06": "0.68 -0.27 0.68"}, {"nucleus": "²⁹Si", "count": 6, "place_Å": "2.20 -3.30 -0.53", "from_the_nearest_atom_with_the_most_spin_Å": 3.91, "neighbours": "4 Si at 2.34 to 2.36 Å", "spin_on_each_atom": {"HSE06": 0.037, "DD-PBE0": 0.039, "r²SCAN": 0.037, "PBEsol": 0.041, "PBEsol on the mesh": 0.041}, "spin_in_its_sphere_in_HSE06": {"s": 0.001, "p": 0.011, "d": 0.004}, "isotropic_a_MHz": {"HSE06": -2.14, "DD-PBE0": -2.23, "r²SCAN": -4.21, "PBEsol": -2.86, "PBEsol on the mesh": -4.18}, "axial_b_MHz": {"HSE06": -1.32, "DD-PBE0": -1.29, "r²SCAN": -1.28, "PBEsol": -1.21, "PBEsol on the mesh": -1.18}, "principal_values_in_HSE06_MHz": [-4.77, -0.86, -0.78], "axis_of_b_in_HSE06": "0.67 -0.62 0.41"}, {"nucleus": "²⁹Si", "count": 3, "place_Å": "3.58 0.83 3.59", "from_the_nearest_atom_with_the_most_spin_Å": 6.4, "neighbours": "4 Si at 2.34 to 2.36 Å", "spin_on_each_atom": {"HSE06": 0.028, "DD-PBE0": 0.028, "r²SCAN": 0.028, "PBEsol": 0.027, "PBEsol on the mesh": 0.029}, "spin_in_its_sphere_in_HSE06": {"s": 0.001, "p": 0.011, "d": 0.002}, "isotropic_a_MHz": {"HSE06": -2.02, "DD-PBE0": -1.51, "r²SCAN": -2.88, "PBEsol": -1.23, "PBEsol on the mesh": -2.71}, "axial_b_MHz": {"HSE06": -1.29, "DD-PBE0": -1.24, "r²SCAN": -1.24, "PBEsol": -1.09, "PBEsol on the mesh": -1.18}, "principal_values_in_HSE06_MHz": [-4.6, -0.77, -0.7], "axis_of_b_in_HSE06": "0.63 0.45 0.63"}], "agreement_between_methods": {"about": "Each is against HSE06. The overlap is 1 − Σ|s − s′|/Σ(|s| + |s′|) over all atoms, and is 1 where their spins are the same. The counts and the mean are over the shells above that have a principal value of 5 MHz or more in HSE06, and the mean is of the changes' sizes, in the principal value whose axis lies nearest to that of HSE06's largest.", "DD-PBE0": {"overlap_of_the_atoms'_spins": 0.95, "shells_with_the_same_sign_of_a": "6 of 6", "same_strongest_shell": true, "mean_change_in_the_largest_principal_value_percent": 7}, "r²SCAN": {"overlap_of_the_atoms'_spins": 0.95, "shells_with_the_same_sign_of_a": "6 of 6", "same_strongest_shell": true, "mean_change_in_the_largest_principal_value_percent": 16}, "PBEsol": {"overlap_of_the_atoms'_spins": 0.87, "shells_with_the_same_sign_of_a": "6 of 6", "same_strongest_shell": true, "mean_change_in_the_largest_principal_value_percent": 15}}, "host_crystal": {"space_group": "Fd-3m", "primitive_cell_Å": ["0.0000 2.7221 -2.7221", "-2.7221 -2.7221 0.0000", "0.0000 2.7221 2.7221"], "supercell_matrix": [[-3, -6, -3], [-3, 0, 3], [-3, 0, -3]], "nearest_image_Å": 16.3}, "run_times": ["a rough start in PBEsol or PBEsol+U, an HSE06 relaxation, and the couplings in HSE06 and then in the three other methods, and in PBEsol on a mesh, in VASP (216 atoms): 4,651 s on 32 vCPUs (Intel Xeon).", "a rough start in PBEsol or PBEsol+U and an HSE06 relaxation of the other state, in VASP (216 atoms): 6,557 s on 32 vCPUs (AMD EPYC)."]}